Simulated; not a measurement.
{"formula": "Sc2RhGa5", "space_group": "I4/mmm", "property": "plasma frequency and Fermi velocity", "method": {"name": "r²SCAN", "program": "The DFT code and BoltzTraP2 26.3.1", "known_error": "In our tests on 28 metals, its plasma frequencies missed the measured ones by 13% in the median and were mostly too high, most of all in the magnets Fe and FeSn, at 1.7 and 2.6 times the measured."}, "notes": ["BoltzTraP2 interpolated the bands from 349 irreducible k-points. The sums over the Fermi surface are at 300 K, without spin–orbit coupling. The plasma frequency is Drude's, unscreened. All electrons are taken to have one mean free path λ, which isn't calculated. Correlations that make electrons heavier are left out."], "structure": {"cell": {"a": 5.654, "c": 8.139}, "sites": [["Sc", "4c", 0, 0.5, 0], ["Rh", "2a", 0, 0, 0], ["Ga", "2b", 0, 0, 0.5], ["Ga", "8f", 0.25, 0.25, 0.25]], "relaxed_in": "r²SCAN", "starting_structure": "a calculated one from the Alexandria database"}, "values": {"plasma_frequency_eV": 5.23, "rms_fermi_velocity_1e5_m_per_s": 6.2, "resistivity_times_mean_free_path_1e-16_ohm_m2": 11.9, "lowest_plasma_frequency_eV": 4.68, "highest_plasma_frequency_eV": 5.49, "resistivity_times_mean_free_path_along_best_axis_1e-16_ohm_m2": 11.0, "resistivity_times_mean_free_path_along_worst_axis_1e-16_ohm_m2": 14.5}, "ground_state": {"method": "r²SCAN", "program": "dft", "energy_above_hull_meV_per_atom": 111, "magnetic_order": "none"}, "notes_on_the_results": {"notes": ["The plasma frequency is 5.49 eV in the ab plane and 4.68 along c, with a root mean square of 5.23. On their own k-mesh, these sums have 0.44 states per eV and atom at the Fermi level.", "The resistivity times λ is 11.0 × 10⁻¹⁶ Ω m² in the ab plane and 14.5 along c, with a harmonic mean of 11.9."]}, "run_times": {"this_property": ["r²SCAN single point with band energies, 2 runs (8 atoms, 7×7×7 k-mesh): 11 s (bands at 59 k-points) and 17 s (bands at 153 k-points) on 4 vCPUs (AMD EPYC).", "r²SCAN single point with band energies, 3 runs (8 atoms, 7×7×7 k-mesh): from 9 s (bands at 349 k-points) to 12 s (bands at 320 k-points) on 16 vCPUs (AMD EPYC), summing to 32 s.", "BoltzTraP2, band interpolation and Boltzmann transport, 3 runs (8 atoms, 5 bands): from 8 s (59 irreducible k-points) to 11 s (349 irreducible k-points) on 4 vCPUs (AMD EPYC), summing to 27 s.", "Together these used 12 vCPU-minutes."]}}